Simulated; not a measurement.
{"formula": "V2Rh3Ir3", "space_group": "Pmmm", "property": "Mössbauer parameters", "of": {"nucleus": "193Ir"}, "method": {"name": "r²SCAN", "program": "dft", "known_error": "These runs use's own PAW data, which differ from the ground state's."}, "notes": ["Spin–orbit coupling is left out, which can move the gradients at and beside Ir. In our tests it moved some heavy elements' by next to nothing, and Bi's in Bi₂Se₃ by over half.", "Where the asymmetry is near 1, the signs and Vzz's axis say little."], "values": {"sites": {"Ir1": {"isomer_shift_mm_per_s": 1.09, "quadrupole_splitting_mm_per_s": -0.92, "Vzz_1e21_V_per_m2": -5.97, "asymmetry": 0.01, "Vzz_axis": "along b"}, "Ir2": {"isomer_shift_mm_per_s": 0.94, "quadrupole_splitting_mm_per_s": -0.9, "Vzz_1e21_V_per_m2": -5.28, "asymmetry": 0.82, "Vzz_axis": "along b"}, "Ir3": {"isomer_shift_mm_per_s": 0.92, "quadrupole_splitting_mm_per_s": -0.71, "Vzz_1e21_V_per_m2": -4.29, "asymmetry": 0.64, "Vzz_axis": "along a"}}, "mean_isomer_shift_mm_per_s": 0.98}, "structure": {"cell": {"a": 3.79, "b": 3.814, "c": 7.539}, "sites": [["V", "2q", 0, 0, 0.2499], ["Rh", "1e", 0, 0.5, 0], ["Rh", "2t", 0.5, 0.5, 0.2495], ["Ir", "1b", 0.5, 0, 0], ["Ir", "1d", 0.5, 0, 0.5], ["Ir", "1g", 0, 0.5, 0.5]], "relaxed_in": "r²SCAN", "starting_structure": "a calculated one from the Alexandria database"}, "ground_state": {"method": "r²SCAN", "program": "dft", "energy_above_hull_meV_per_atom": 8, "magnetic_order": "none"}, "notes_on_the_results": {"notes": ["The parameters are for atoms at rest. Velocities are for the γ ray of 73 keV. The splitting has the sign of eQVzz, for the ground level's tabulated quadrupole moment Q of +751 mb (Stone, IAEA, INDC(NDS)-0833, 2021). A site's number counts its element's sites in the structure's order.", "By Löwdin's projections in the DFT code, Ir1's d orbitals hold 7.89 electrons, and dxy + dx²−y² − (dxz + dyz)/2 − dz² is +0.01, with z along the axis of Vzz; Ir2's d orbitals hold 7.89 electrons, and dxy + dx²−y² − (dxz + dyz)/2 − dz² is +0.02, with z along the axis of Vzz; Ir3's d orbitals hold 7.88 electrons, and dxy + dx²−y² − (dxz + dyz)/2 − dz² is +0.02, with z along the axis of Vzz. These counts move charge from anions to cations, so they compare only between sites with like neighbours, and to about 0.03 electron. A positive imbalance makes Vzz more positive, but uneven p orbitals, which aren't counted, often outweigh it.", "The isomer shift is against Ir metal, from the density at the nucleus by a straight line that is fitted to the measured shifts of 7 sites. So few sites make the known error itself unsure, and five of them are complex ions, which we calculated in salts of our own choice."]}, "run_times": {"this_property": ["r²SCAN single point with electric field gradients (8 atoms, 3,600 k-points): 3.7 min on 4 vCPUs (Intel Xeon).", "r²SCAN single point with electric field gradients on a coarser k-mesh as a check (8 atoms, 1,690 k-points): 42 s on 4 vCPUs (Intel Xeon).", "r²SCAN single point (8 atoms, 800 k-points): 35 s on 4 vCPUs (Intel Xeon).", "Together these used 20 vCPU-minutes."]}}